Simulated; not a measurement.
{"series": "Competing phases: rutile TiO₂ with n times 1 Y for Ti and 1 Ta for Ti, in the lowest arrangement found, stress-free", "what_changes": "the share", "about": "These values are gathered from the members' own records, and the series may have further members that aren't given here. A pair of members is compared in the methods that have both. The methods disagree on it if two put it in opposite orders, each by more than any stated margin, and it's otherwise too close to tell if one is within that margin. Signs are counted likewise. A percentage is null where the mean size is within the margin. Agreement between methods doesn't show that they're right.", "quantities": [{"quantity": "the anatase phase's energy over the rutile one's, in meV per formula unit", "methods_and_checks": [{"for": ["n = 0"], "about": "DFT in VASP at 0 K, in small ordered cells, from structures that the learned potential PET-MAD proposed. Each functional has its own relaxations, but for HSE06, which is on the r²SCAN+rVV10 structures. Of the checks against measurements that bear on such cells, r²SCAN+rVV10 passed none and missed 1, as the members' records say. Every method here puts undoped anatase, brookite and α-PbO₂-type TiO₂ below rutile, though all three are measured to lie above it."}, {"for": ["n = 1 in 16 formula units, Ti₁₄YTaO₃₂", "n = 1 in 8 formula units, Ti₆YTaO₁₆"], "about": "DFT in VASP at 0 K, in small ordered cells, from structures that the learned potential PET-MAD proposed. Each functional has its own relaxations, but for HSE06, which is on the r²SCAN+rVV10 structures. Of the checks against measurements that bear on such cells, r²SCAN+rVV10 passed none and missed 1, as the members' records say. A doped cell is one arrangement in one shape of cell, either of which can decide the sign of a change. Every method here puts undoped anatase, brookite and α-PbO₂-type TiO₂ below rutile, though all three are measured to lie above it."}], "members": [{"member": "n = 0", "r²SCAN+rVV10": -4.3, "PBEsol": -62.8, "LDA": -34.6, "HSE06": -91.3}, {"member": "n = 1 in 16 formula units, Ti₁₄YTaO₃₂", "r²SCAN+rVV10": 9.7, "PBEsol": -51.5, "LDA": -21.8, "HSE06": -83.7}, {"member": "n = 1 in 8 formula units, Ti₆YTaO₁₆", "note": "As the cell repeats, its added Y and Ta atoms form endless rows of sites under 4.7 Å apart.", "r²SCAN+rVV10": -10.4, "PBEsol": -66.6, "LDA": -39.2, "HSE06": -100.0}], "agreement": {"margin": 1.5, "all methods": {"on_each_member's_sign": {"agree": 2, "disagree": 1}, "on_each_pair's_order": {"agree": 3, "disagree": 0}}, "PBEsol against r²SCAN+rVV10": {"on_each_member's_sign": {"agree": 2, "disagree": 1}, "on_each_pair's_order": {"agree": 3, "disagree": 0}, "mean_difference": -58.6, "mean_absolute_difference_as_percent_of_the_mean_size": 720.9, "mean_absolute_difference_in_changes_between_members_as_percent_of_their_mean_size": 24.9}, "LDA against r²SCAN+rVV10": {"on_each_member's_sign": {"agree": 2, "disagree": 1}, "on_each_pair's_order": {"agree": 3, "disagree": 0}, "mean_difference": -30.2, "mean_absolute_difference_as_percent_of_the_mean_size": 371.3, "mean_absolute_difference_in_changes_between_members_as_percent_of_their_mean_size": 13.4}, "HSE06 against r²SCAN+rVV10": {"on_each_member's_sign": {"agree": 2, "disagree": 1}, "on_each_pair's_order": {"agree": 3, "disagree": 0}, "mean_difference": -90.0, "mean_absolute_difference_as_percent_of_the_mean_size": 1106.6, "mean_absolute_difference_in_changes_between_members_as_percent_of_their_mean_size": 31.8}}}, {"quantity": "the α-PbO₂-type phase's energy over the rutile one's, in meV per formula unit", "methods_and_checks": [{"for": ["n = 0"], "about": "DFT in VASP at 0 K, in small ordered cells, from structures that the learned potential PET-MAD proposed. Each functional has its own relaxations, but for HSE06, which is on the r²SCAN+rVV10 structures. Of the checks against measurements that bear on such cells, r²SCAN+rVV10 passed none and missed 1, as the members' records say. Every method here puts undoped anatase, brookite and α-PbO₂-type TiO₂ below rutile, though all three are measured to lie above it."}, {"for": ["n = 1 in 16 formula units, Ti₁₄YTaO₃₂", "n = 1 in 8 formula units, Ti₆YTaO₁₆"], "about": "DFT in VASP at 0 K, in small ordered cells, from structures that the learned potential PET-MAD proposed. Each functional has its own relaxations, but for HSE06, which is on the r²SCAN+rVV10 structures. Of the checks against measurements that bear on such cells, r²SCAN+rVV10 passed none and missed 1, as the members' records say. A doped cell is one arrangement in one shape of cell, either of which can decide the sign of a change. Every method here puts undoped anatase, brookite and α-PbO₂-type TiO₂ below rutile, though all three are measured to lie above it."}], "members": [{"member": "n = 0", "r²SCAN+rVV10": -26.6, "PBEsol": -22.4, "LDA": -28.5, "HSE06": -6.2}, {"member": "n = 1 in 16 formula units, Ti₁₄YTaO₃₂", "r²SCAN+rVV10": -51.8, "PBEsol": -43.7, "LDA": -52.3, "HSE06": -32.9}, {"member": "n = 1 in 8 formula units, Ti₆YTaO₁₆", "note": "As the cell repeats, its added Y and Ta atoms form endless rows of sites under 4.7 Å apart. The α-PbO₂-type cell is partly rebuilt, since its framework has 4 bonds that the ideal phase lacks.", "r²SCAN+rVV10": -94.0, "PBEsol": -79.7, "LDA": -122.5, "HSE06": -43.5}], "agreement": {"margin": 1.5, "all methods": {"on_each_member's_sign": {"agree": 3, "disagree": 0}, "on_each_pair's_order": {"agree": 3, "disagree": 0}}, "PBEsol against r²SCAN+rVV10": {"on_each_member's_sign": {"agree": 3, "disagree": 0}, "on_each_pair's_order": {"agree": 3, "disagree": 0}, "mean_difference": 8.87, "mean_absolute_difference_as_percent_of_the_mean_size": 15.4, "mean_absolute_difference_in_changes_between_members_as_percent_of_their_mean_size": 15.0}, "LDA against r²SCAN+rVV10": {"on_each_member's_sign": {"agree": 3, "disagree": 0}, "on_each_pair's_order": {"agree": 3, "disagree": 0}, "mean_difference": -10.3, "mean_absolute_difference_as_percent_of_the_mean_size": 17.9, "mean_absolute_difference_in_changes_between_members_as_percent_of_their_mean_size": 41.5}, "HSE06 against r²SCAN+rVV10": {"on_each_member's_sign": {"agree": 3, "disagree": 0}, "on_each_pair's_order": {"agree": 3, "disagree": 0}, "mean_difference": 29.9, "mean_absolute_difference_as_percent_of_the_mean_size": 52.1, "mean_absolute_difference_in_changes_between_members_as_percent_of_their_mean_size": 46.9}}}]}